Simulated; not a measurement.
{"formula": "Si3N4", "space_group": "P6_3/m", "property": "a dopant's or impurity's charge states, levels and formation energy", "of": {"defect": "Na on Si's site"}, "series": ["Guests on Si's site in Si3N4 (P6_3/m)", "Na on Si's site in different crystals"], "results": {"r²SCAN": {"method": {"name": "r²SCAN supercell at one k-point, searched from several starting structures in PBEsol, corrected for its size, and set against HSE06's band edges, with the energies of the states that are stable or nearly so from a larger supercell of 168 atoms", "program": "VASP 6.6.1 for the supercells and the alignment of the band edges, and our DFT code for the host's permittivities, gap in HSE06 and competing phases, with our own scripts for the search, the relaxations and the size correction", "known_error": "As it's run here, against 16 measured levels of s and p elements on a site (12 in Si or Ge), this method was 0.09 eV off on average, or 7% of the gap (34% at worst), where guessing mid-gap is 31% off. That passed our mark. It gave no value for 2 more. The tests of the method as it's run here weren't blind: the calculation, and our rules for which values count, were refined after results on those cases had been seen, though nothing was fitted to them. Formation energies were checked only for 8 interstitial 3d metals in Si, and were 0.43 eV (16%) from measured ones on average, and mostly too low.", "formation_energies": "They are VASP's, all lowered by 0.06 eV, which is our DFT code's difference from it on single points at a charge of −3, each with its own elements. That is because VASP's PAW files here are lighter. At a charge of 0 the shifted energy still lies about 0.12 eV below our DFT code's."}, "values": {"host_band_gap_in_HSE06_eV": 5.77, "stable_charges": null, "transition_levels": [{"charges": "+3/+1", "above_valence_band_eV": null, "below_conduction_band_eV": null}, {"charges": "+1/0", "above_valence_band_eV": null, "below_conduction_band_eV": null}, {"charges": "0/-1", "above_valence_band_eV": 1.28, "below_conduction_band_eV": 4.49}, {"charges": "-1/-2", "above_valence_band_eV": 1.86, "below_conduction_band_eV": 3.91}, {"charges": "-2/-3", "above_valence_band_eV": 2.61, "below_conduction_band_eV": 3.16}], "formation_energy_with_fermi_level_at_valence_band_top_eV": {"+3": 6.25, "+2": 7.57, "+1": null, "0": 8.47, "-1": 9.75, "-2": 11.61, "-3": 14.22}, "formation_energy_with_fermi_level_in_mid_gap_eV": 5.57, "growth_for_these_energies": {"favours_the_defect": "most", "chemical_potentials_from_elements_at_0_K_eV": {"Na": -0.97, "Si": -1.6}, "in_equilibrium_with": ["N₂ gas at 1000 K and 1 bar", "solid NaSi₂N₃ from the Materials Project"]}, "unpaired_electrons": {"+3": 0, "+1": 0, "0": 3, "-1": 2, "-2": 1, "-3": 0}, "capture_of_a_carrier": {"charge_before": -2, "captures": "electron", "zero_phonon_line_eV": 3.16, "relaxation_energy_eV": 1.09, "mean_phonon_energy_meV": null, "huang_rhys_factor": null, "classical_barrier_to_nonradiative_capture_eV": null, "emission_peak_if_radiative_eV": 2.07, "emission_width_at_300_K_eV": null}}, "bader_charges": {"method": "Bader's partition of r²SCAN's density in our DFT code, on VASP's structures and spins, in units of e. They are usually much smaller than formal charges.", "by_the_cell's_charge": {"+3": {"guest": 0.87, "atom_that_it_replaces": 3.22, "nearest_neighbours": [{"element": "Si", "count": 1, "mean_charge": 3.22, "in_the_perfect_crystal": 3.22}, {"element": "N", "count": 7, "mean_charge": -1.72, "in_the_perfect_crystal": -2.41}]}, "0": {"guest": 0.86, "atom_that_it_replaces": 3.22, "nearest_neighbours": [{"element": "Si", "count": 1, "mean_charge": 3.21, "in_the_perfect_crystal": 3.22}, {"element": "N", "count": 6, "mean_charge": -2.18, "in_the_perfect_crystal": -2.41}]}, "−1": {"guest": 0.85, "atom_that_it_replaces": 3.22, "nearest_neighbours": [{"element": "N", "count": 4, "mean_charge": -2.21, "in_the_perfect_crystal": -2.41}]}, "−2": {"guest": 0.85, "atom_that_it_replaces": 3.22, "nearest_neighbours": [{"element": "N", "count": 4, "mean_charge": -2.35, "in_the_perfect_crystal": -2.41}]}, "−3": {"guest": 0.82, "atom_that_it_replaces": 3.22, "nearest_neighbours": [{"element": "N", "count": 4, "mean_charge": -2.37, "in_the_perfect_crystal": -2.41}]}}}, "second_code": {"method": "Our DFT code repeated the stable states in r²SCAN as single points on VASP's structures and spins, with its own PAW files and its own energies of the elements. It then searched each for a lower electronic state, with the spin free and the atoms held. The structures, the band edges, any change in a larger supercell and any hydrogen-like estimate are taken from the first calculation, so those aren't checked.", "levels_above_valence_band": {"(0/−1)": {"VASP_eV": 1.28, "dft_eV": 1.26, "difference_as_percent_of_the_gap": -0.4}, "(−1/−2)": {"VASP_eV": 1.86, "dft_eV": 1.83, "difference_as_percent_of_the_gap": -0.5}, "(−2/−3)": {"VASP_eV": 2.61, "dft_eV": 2.54, "difference_as_percent_of_the_gap": -1.1}}, "formation_energy_from_the_elements_in_mid_gap": {"VASP_eV": 6.25, "dft_eV": 6.2, "difference_as_percent": -0.9}, "search_by_charge": {"+3": "It found no state more than 0.05 eV lower.", "0": "It found no state more than 0.05 eV lower.", "−1": "It found no state more than 0.05 eV lower.", "−2": "It found no state more than 0.05 eV lower.", "−3": "It found no state more than 0.05 eV lower."}}, "g0w0": {"method": "Our DFT code ran G₀W₀ from r²SCAN, without spin–orbit coupling, on the host's own cell, with a k-mesh of 5×2×2, and on the defect's closed shells, with the supercell's 84 sites and one k-point. A closed shell's quasiparticle gives the level with the atoms held, and our own code corrects that for the cell's size, taking its charge as a point. VASP's energy of the relaxation that follows is added where an electron leaves, and subtracted where one arrives. A level that takes several electrons at once is the mean of its steps. These levels weren't converged in the cell's size or checked against measurements, and a d or f level can depend strongly on the functional from which G₀W₀ starts.", "host's_gap_eV": 6.63, "levels": {"(−2/−3)": {"r²SCAN's_level_as_percent_of_HSE06's_gap": 45, "G₀W₀'s_level_above_its_valence_band_eV": 2.67, "as_percent_of_its_gap": 40, "steps": [{"from_charge": -3, "to_charge": -2, "G₀W₀'s_level_with_the_atoms_held_eV": 1.86, "r²SCAN's_relaxation_energy_eV": 0.85, "change_in_a_larger_supercell_eV": -0.04}]}}}}, "HSE06": {"method": {"name": "HSE06 supercell at one k-point, with the atoms relaxed from where r²SCAN left them after a search in PBEsol, and corrected for its size, with r²SCAN's changes of energy in a larger supercell of 168 atoms", "program": "Our DFT code, after the semilocal runs in VASP 6.6.1, with our own scripts for the search, the relaxations and the size correction", "known_error": "As it's run here, against 18 measured levels of s and p elements on a site (13 in Si or Ge), this method was 0.08 eV off on average, or 9% of the gap (36% at worst), and mostly too high, where guessing mid-gap is 32% off. That passed our mark. The tests of the method as it's run here weren't blind: the calculation, and our rules for which values count, were refined after results on those cases had been seen, though nothing was fitted to them."}, "values": {"host_band_gap_eV": 5.77, "stable_charges": null, "transition_levels": [{"charges": "+3/0", "above_valence_band_eV": null, "below_conduction_band_eV": null}, {"charges": "0/-1", "above_valence_band_eV": 0.99, "below_conduction_band_eV": 4.77}, {"charges": "-1/-2", "above_valence_band_eV": 1.71, "below_conduction_band_eV": 4.06}, {"charges": "-2/-3", "above_valence_band_eV": 2.31, "below_conduction_band_eV": 3.46}], "capture_of_a_carrier": {"charge_before": -2, "captures": "electron", "zero_phonon_line_eV": 3.46, "relaxation_energy_eV": 1.22, "mean_phonon_energy_meV": null, "huang_rhys_factor": null, "classical_barrier_to_nonradiative_capture_eV": null, "emission_peak_if_radiative_eV": 2.25, "emission_width_at_300_K_eV": null}}}, "DD-RSH-CAM": {"method": {"name": "DD-RSH-CAM supercell at one k-point, with the atoms relaxed from where r²SCAN left them after a search in PBEsol, and corrected for its size, with r²SCAN's changes of energy in a larger supercell of 168 atoms", "program": "Our DFT code, after the semilocal runs in VASP 6.6.1, with our own scripts for the search, the relaxations and the size correction", "known_error": "As it's run here, against 16 measured levels of s and p elements on a site (13 in Si or Ge), this method was 0.10 eV off on average, or 10% of the gap (42% at worst), and mostly too high, where guessing mid-gap is 31% off. That passed our mark. It gave no value for 2 more. The tests of the method as it's run here weren't blind: the calculation, and our rules for which values count, were refined after results on those cases had been seen, though nothing was fitted to them."}, "values": {"host_band_gap_eV": 6.87, "stable_charges": null, "transition_levels": [{"charges": "+3/0", "above_valence_band_eV": null, "below_conduction_band_eV": null}, {"charges": "0/-1", "above_valence_band_eV": 1.71, "below_conduction_band_eV": 5.16}, {"charges": "-1/-2", "above_valence_band_eV": 2.47, "below_conduction_band_eV": 4.4}, {"charges": "-2/-3", "above_valence_band_eV": 2.91, "below_conduction_band_eV": 3.96}], "capture_of_a_carrier": {"charge_before": -2, "captures": "electron", "zero_phonon_line_eV": 3.96, "relaxation_energy_eV": 1.51, "mean_phonon_energy_meV": null, "huang_rhys_factor": null, "classical_barrier_to_nonradiative_capture_eV": null, "emission_peak_if_radiative_eV": 2.45, "emission_width_at_300_K_eV": 0.85}}}}, "agreement": "This defect has no settled list of stable charges in r²SCAN, HSE06 or DD-RSH-CAM, so the functionals aren't compared on those, or on whether it has donor or acceptor levels. Of the levels that can be compared, (0/−1) differs most: r²SCAN, HSE06 and DD-RSH-CAM put it 22%, 17% and 25% of the way up their gaps, and differ by 8% of the gap. Levels that aren't settled in r²SCAN, HSE06 and DD-RSH-CAM are left out of this comparison, and may differ more. These results aren't independent: the hybrids start from r²SCAN's structures and spins, or from each other's, and try no other charge, and r²SCAN takes HSE06's band edges.", "formation_energy_from_the_elements_in_mid_gap": {"about": "The guest comes from its element at 0 K, and any atom that it replaces returns to its own, so no compound limits their chemical potentials. The Fermi level is in the middle of HSE06's gap, and each method has its own lowest charge there. The elements have r²SCAN's structures and magnetic orders in each method, but for weak moments and moves worth under 0.05 eV, and any change that r²SCAN found in a larger supercell is added in each. Unless it's noted otherwise, the r²SCAN and rev-vdW-DF2 values are VASP's, shifted by our DFT code's difference from it on single points in r²SCAN. The HSE06 value comes from the same code and supercells as its levels, with no dispersion forces. The rev-vdW-DF2 value comes from single points in VASP on r²SCAN's structures and spins, at each charge within 0.5 eV of the lowest in r²SCAN. HSE06's and rev-vdW-DF2's formation energies haven't been checked against measurements.", "r²SCAN": {"program": "VASP, shifted towards our DFT code", "charge": -3, "energy_eV": 6.2}, "HSE06": {"no_value": "It isn't settled in this method."}, "rev-vdW-DF2": {"program": "VASP, shifted towards our DFT code", "charge": -3, "energy_eV": 6.01}, "agreement": {"on_the_sign": "they agree", "spread_eV": 0.19, "spread_as_percent_of_the_mean_size": 3}}, "explaining_quantities": {"about": "These are for the first supercell, and the charges that came out stable, except those whose energy is only an estimate. Each functional relaxes from the last one's structure, and stops once it's predicted to gain under 8 meV more (16 in r²SCAN, after its first step), so distances may be a few hundredths of an Å off its own minimum, or still the last one's. One k-point can split bonds that should be equal, by as much as 6% for a soft centre in a narrow gap, and so a splitting of that size doesn't show a real distortion. A guest's move off its site may be false too. Orbitals are Kohn–Sham ones at the supercell's one k-point, which misses the band edges, and count from that functional's own valence-band top with no correction for the cell's charge, so they aren't transition levels. The nearest atoms needn't all be bonded.", "host_band_edges_on_r²SCAN's_structure_with_the_mean_potentials_aligned": {"r²SCAN": {"valence_band_top_eV": 0.0, "conduction_band_bottom_eV": 4.98}, "HSE06": {"valence_band_top_eV": -0.69, "conduction_band_bottom_eV": 5.08}}, "host_static_permittivity_in_r²SCAN_principal_values": [7.8, 7.8, 7.8], "r²SCAN": {"moments_and_shares": "within VASP's atomic spheres", "nearest_atoms_of_the_replaced_atom_Å": {"N": [1.73, 1.73, 1.74, 1.74]}, "by_charge": {"+3": {"is_settled": false, "nearest_atoms_Å": {"N": [2.32, 2.44, 2.46, 2.61, 2.63, 2.63, 2.82, 2.84, 2.87], "Si": [2.79, 2.84]}, "guest_off_its_site_Å": 2.58, "largest_move_of_a_host_atom_Å": 1.81, "the_cell's_moment_μB": 0, "highest_filled_orbital": {"eV": -0.13, "percent_on_the_guest": 0}, "lowest_empty_orbital": {"eV": 1.88, "percent_on_the_guest": 1}}, "0": {"is_settled": false, "nearest_atoms_Å": {"N": [2.37, 2.39, 2.41, 2.42, 2.77, 2.87, 2.91], "Si": [2.88, 2.94, 2.95, 2.96]}, "guest_off_its_site_Å": 2.25, "largest_move_of_a_host_atom_Å": 0.29, "the_cell's_moment_μB": 3, "moment_on_the_guest_μB": 0.0, "highest_filled_orbital": {"eV": 0.17, "percent_on_the_guest": 0}, "lowest_empty_orbital": {"eV": 0.65, "percent_on_the_guest": 1}}, "-1": {"is_settled": false, "nearest_atoms_Å": {"N": [2.24, 2.39, 2.4, 2.41]}, "guest_off_its_site_Å": 2.14, "largest_move_of_a_host_atom_Å": 0.21, "the_cell's_moment_μB": 2, "moment_on_the_guest_μB": 0.0, "highest_filled_orbital": {"eV": 0.27, "percent_on_the_guest": 1}, "lowest_empty_orbital": {"eV": 0.61, "percent_on_the_guest": 0}}, "-2": {"is_settled": false, "nearest_atoms_Å": {"N": [2.21, 2.35, 2.36, 2.38]}, "guest_off_its_site_Å": 2.01, "largest_move_of_a_host_atom_Å": 0.23, "the_cell's_moment_μB": 1, "moment_on_the_guest_μB": 0.0, "highest_filled_orbital": {"eV": 0.5, "percent_on_the_guest": 0}, "lowest_empty_orbital": {"eV": 1.48, "percent_on_the_guest": 0}}, "-3": {"is_settled": false, "nearest_atoms_Å": {"N": [2.05, 2.05, 2.07, 2.08]}, "guest_off_its_site_Å": 0.14, "largest_move_of_a_host_atom_Å": 0.4, "the_cell's_moment_μB": 0, "highest_filled_orbital": {"eV": 0.59, "percent_on_the_guest": 0}, "lowest_empty_orbital": {"eV": 5.42, "percent_on_the_guest": 0}}}}, "HSE06": {"moments_and_shares": "Hirshfeld's and Voronoi's, in our DFT code", "nearest_atoms_of_the_replaced_atom_Å": {"N": [1.73, 1.73, 1.74, 1.74]}, "by_charge": {"+3": {"is_settled": false, "nearest_atoms_Å": {"N": [2.3, 2.46, 2.47, 2.63, 2.64, 2.64, 2.85, 2.86, 2.87], "Si": [2.8, 2.85]}, "guest_off_its_site_Å": 2.57, "largest_move_of_a_host_atom_Å": 1.85, "the_cell's_moment_μB": 0, "highest_filled_orbital": {"eV": 0.0, "percent_on_the_guest": 1}, "lowest_empty_orbital": {"eV": 3.07, "percent_on_the_guest": 2}}, "0": {"is_settled": false, "nearest_atoms_Å": {"N": [2.38, 2.39, 2.41, 2.44, 2.76, 2.86, 2.92], "Si": [2.88, 2.95, 2.96, 2.96, 2.96]}, "guest_off_its_site_Å": 2.26, "largest_move_of_a_host_atom_Å": 0.3, "the_cell's_moment_μB": 3, "moment_on_the_guest_μB": 0.02, "highest_filled_orbital": {"eV": 0.21, "percent_on_the_guest": 0}, "lowest_empty_orbital": {"eV": 1.64, "percent_on_the_guest": 3}}, "-1": {"is_settled": false, "nearest_atoms_Å": {"N": [2.22, 2.39, 2.4, 2.43]}, "guest_off_its_site_Å": 2.14, "largest_move_of_a_host_atom_Å": 0.31, "the_cell's_moment_μB": 2, "moment_on_the_guest_μB": 0.01, "highest_filled_orbital": {"eV": 0.28, "percent_on_the_guest": 2}, "lowest_empty_orbital": {"eV": 1.98, "percent_on_the_guest": 0}}, "-2": {"is_settled": false, "nearest_atoms_Å": {"N": [2.2, 2.35, 2.36, 2.37]}, "guest_off_its_site_Å": 1.99, "largest_move_of_a_host_atom_Å": 0.24, "the_cell's_moment_μB": 1, "moment_on_the_guest_μB": 0.0, "highest_filled_orbital": {"eV": 0.44, "percent_on_the_guest": 0}, "lowest_empty_orbital": {"eV": 2.4, "percent_on_the_guest": 0}}, "-3": {"is_settled": false, "nearest_atoms_Å": {"N": [2.05, 2.05, 2.07, 2.08]}, "guest_off_its_site_Å": 0.14, "largest_move_of_a_host_atom_Å": 0.4, "the_cell's_moment_μB": 0, "highest_filled_orbital": {"eV": 0.53, "percent_on_the_guest": 1}, "lowest_empty_orbital": {"eV": 6.21, "percent_on_the_guest": 0}}}}, "DD-RSH-CAM": {"moments_and_shares": "Hirshfeld's and Voronoi's, in our DFT code", "nearest_atoms_of_the_replaced_atom_Å": {"N": [1.73, 1.74, 1.74, 1.74]}, "by_charge": {"+3": {"is_settled": false, "nearest_atoms_Å": {"N": [2.3, 2.46, 2.47, 2.62, 2.63, 2.64, 2.86], "Si": [2.8, 2.85]}, "guest_off_its_site_Å": 2.56, "largest_move_of_a_host_atom_Å": 1.87, "the_cell's_moment_μB": 0, "highest_filled_orbital": {"eV": 0.04, "percent_on_the_guest": 1}, "lowest_empty_orbital": {"eV": 4.35, "percent_on_the_guest": 2}}, "0": {"is_settled": false, "nearest_atoms_Å": {"N": [2.37, 2.38, 2.4, 2.44, 2.77, 2.87, 2.95], "Si": [2.86, 2.96, 2.96]}, "guest_off_its_site_Å": 2.24, "largest_move_of_a_host_atom_Å": 0.32, "the_cell's_moment_μB": 3, "moment_on_the_guest_μB": 0.03, "highest_filled_orbital": {"eV": 0.23, "percent_on_the_guest": 1}, "lowest_empty_orbital": {"eV": 3.08, "percent_on_the_guest": 4}}, "-1": {"is_settled": false, "nearest_atoms_Å": {"N": [2.2, 2.37, 2.39, 2.42]}, "guest_off_its_site_Å": 2.11, "largest_move_of_a_host_atom_Å": 0.32, "the_cell's_moment_μB": 2, "moment_on_the_guest_μB": 0.01, "highest_filled_orbital": {"eV": 0.28, "percent_on_the_guest": 2}, "lowest_empty_orbital": {"eV": 3.39, "percent_on_the_guest": 1}}, "-2": {"is_settled": false, "nearest_atoms_Å": {"N": [2.18, 2.33, 2.34, 2.36]}, "guest_off_its_site_Å": 1.95, "largest_move_of_a_host_atom_Å": 0.29, "the_cell's_moment_μB": 1, "moment_on_the_guest_μB": 0.0, "highest_filled_orbital": {"eV": 0.4, "percent_on_the_guest": 0}, "lowest_empty_orbital": {"eV": 3.97, "percent_on_the_guest": 0}}, "-3": {"is_settled": false, "nearest_atoms_Å": {"N": [2.05, 2.06, 2.07, 2.08]}, "guest_off_its_site_Å": 0.13, "largest_move_of_a_host_atom_Å": 0.41, "the_cell's_moment_μB": 0, "highest_filled_orbital": {"eV": 0.56, "percent_on_the_guest": 1}, "lowest_empty_orbital": {"eV": 7.32, "percent_on_the_guest": 0}}}}}, "structure": {"host": {"relaxed_in": "r²SCAN", "relaxed_by": "our DFT code", "cell": {"a": 7.606, "c": 2.906}, "sites": [["Si", "6h", 0.1754, 0.406, 0.25], ["N", "2c", "1/3", "2/3", 0.25], ["N", "6h", 0.3303, 0.2991, 0.25]], "starting_structure": "a measured one from the Crystallography Open Database"}, "defect_in_r²SCAN": {"supercell_vectors_Å": [[3.803, -6.587, 5.812], [-7.606, 0.0, 5.812], [-3.803, -6.587, -5.812]], "the_16_nearest_atoms_from_the_guest_by_charge_Å": {"+3, not settled": [["N", 1.44, 1.82, -0.03], ["N", -2.44, 0.03, -0.03], ["N", 1.01, -2.25, -0.03], ["N", -1.07, 2.07, 1.17], ["N", -0.57, 2.56, -0.03], ["N", -1.07, 2.06, -1.23], ["Si", 2.48, -1.28, -0.02], ["N", 2.4, -0.34, 1.44], ["Si", -2.27, -1.71, -0.04], ["N", 2.41, -0.33, -1.47], ["N", -1.38, -2.09, 1.4], ["N", -1.38, -2.08, -1.49], ["Si", 2.24, 1.42, 1.38], ["Si", 2.24, 1.41, -1.44], ["Si", -2.53, 1.0, 1.39], ["Si", -2.52, 1.01, -1.43]], "0, not settled": [["N", 1.69, 1.66, 0.04], ["N", -0.98, 1.62, -1.47], ["N", -2.4, -0.25, 0.03], ["N", -0.95, 1.51, 1.64], ["N", 1.05, -2.56, 0.04], ["N", 2.42, -0.63, -1.41], ["Si", -2.38, 0.73, -1.45], ["N", 2.41, -0.64, 1.5], ["Si", -2.45, 0.71, 1.48], ["Si", 2.32, 1.11, -1.45], ["Si", -2.2, -1.98, 0.03], ["Si", 2.5, -1.59, 0.04], ["Si", 2.32, 1.11, 1.52], ["N", -1.32, -2.38, -1.41], ["N", -1.32, -2.39, 1.48], ["Si", 0.26, -3.11, -1.42]], "-1, not settled": [["N", 1.65, 1.51, 0.02], ["N", -2.36, -0.35, 0.01], ["N", -1.01, 1.55, -1.53], ["N", -0.98, 1.5, 1.61], ["Si", -2.38, 0.63, -1.46], ["N", 1.1, -2.67, 0.02], ["Si", -2.4, 0.62, 1.48], ["Si", 2.35, 1.04, -1.39], ["Si", 2.35, 1.04, 1.43], ["N", 2.49, -0.73, -1.43], ["N", 2.48, -0.73, 1.48], ["Si", -2.16, -2.07, 0.01], ["Si", 2.55, -1.67, 0.03], ["N", -1.27, -2.48, -1.43], ["N", -1.28, -2.49, 1.46], ["Si", -0.13, 2.12, -2.82]], "-2, not settled": [["N", 1.7, 1.41, 0.01], ["N", -0.97, 1.43, 1.59], ["N", -1.0, 1.46, -1.56], ["N", -2.33, -0.47, 0.01], ["Si", -2.32, 0.51, -1.48], ["Si", -2.32, 0.51, 1.49], ["Si", 2.38, 0.92, -1.41], ["Si", 2.38, 0.92, 1.43], ["N", 2.5, -0.86, -1.44], ["N", 1.13, -2.8, 0.02], ["N", 2.5, -0.86, 1.47], ["Si", -2.13, -2.18, 0.01], ["Si", 2.56, -1.8, 0.02], ["N", -1.25, -2.61, -1.44], ["N", -1.26, -2.63, 1.46], ["Si", -0.12, 1.98, -2.83]], "-3, not settled": [["N", -0.9, -0.5, 1.77], ["N", -0.92, -0.46, -1.77], ["N", 1.93, -0.74, -0.01], ["N", 0.38, 2.04, 0.02], ["Si", 0.1, 0.02, -2.93], ["Si", 0.11, -0.01, 2.93], ["Si", -1.03, 2.82, 0.0], ["Si", -2.13, -1.51, 1.5], ["N", -2.44, 1.76, 0.0], ["Si", -2.13, -1.51, -1.52], ["Si", 1.94, 2.47, 0.0], ["Si", 2.58, -1.13, 1.43], ["Si", 2.58, -1.13, -1.44], ["N", -2.08, -2.43, -0.01], ["N", 0.35, 1.75, -2.92], ["N", 0.32, 1.72, 2.95]]}}}, "notes": {"on all the methods": ["Charges from +3 to −3 were calculated, in a supercell of 84 atoms whose images lie 9.6 Å apart. There, at one mean-value k-point, away from Γ, VASP relaxed 108 defect structures with PBEsol, and then, with r²SCAN, the best at each charge that the defect held. A relaxation stops, often at its first step in the second functional, once it is predicted to gain under 4 meV more in the first or 8 meV in the second (16 after its first step), and that gain is counted. One that runs out of steps may have up to 50 meV left. The size correction (after Kumagai and Oba) uses a static permittivity of 7.7 to 7.8 by axis. Of the structures in PBEsol, 52 began from random distortions, at charges of +3, 0, −1, −2 and −3. Where PBEsol left other forms near the best there, the lowest few were relaxed in r²SCAN too. Last, eight in PBEsol began from the best structure of a nearby charge. That stage found no clearly lower state that is counted.", "This Na has no valence electron left to give once the defect's charge is −3, so at +3 the further holes are on the host's atoms.", "Only the nearest neighbours are listed, so longer bonds may be left out.", "Every value leaves out spin–orbit coupling, which in r²SCAN hardly changes the host's gap.", "The host was relaxed with its symmetry kept. On a coarser k-mesh that both codes took, VASP's gap with the supercell's PAW files differs from our DFT code's in HSE06 by −0.003 eV (−0.1%), and in DD-RSH-CAM by +0.005 eV (+0.1%).", "DD-RSH-CAM's share of exact exchange comes from the electronic permittivity in r²SCAN, and wasn't made self-consistent. Fitted to the screening in the random-phase approximation on r²SCAN's bands, its inverse range is 1.46 Å⁻¹.", "The search can still miss a lower structure. In 91 settled defects of a random sample, twelve further random starting structures at each charge that they held lowered the least energy at some Fermi level by over 0.1 eV in 11, in r²SCAN's first supercell. The median of those falls was 0.4 eV (17% of the gap), and the largest 1.9 eV. Counting unstable charges too, 27 of 424 states fell by over 0.1 eV. This record's values include no such further random structures.", "To scale any error here, 0.1 eV is 1.7% of this crystal's gap in HSE06. The tests and other runs of ours that the methods' notes cite mostly used earlier builds of the programs."], "on r²SCAN": ["Aligned by the mean electrostatic potential, HSE06's valence-band top lies 0.69 eV below r²SCAN's, and its conduction-band bottom 0.10 eV above r²SCAN's, whose gap is 4.98 eV with the supercell's settings. Unless it is said below, a deep level stays put while those edges move, so its depth changes by that edge's shift.", "With r²SCAN, VASP also relaxed the states that are stable or nearly so in a larger supercell, of 168 atoms whose images lie 13.2 Å apart, and corrected them likewise. That changed their energies by +0.27 eV at +3, +0.04 eV at +2, +0.01 eV at +1, +0.01 eV at 0, −0.03 eV at −1, +0.01 eV at −2, 0.00 eV at −2 with the hole trapped and −0.03 eV at −3. The results include those changes, while the structures and the relaxation that follows a capture are the first cell's. Any other charge takes the change of the nearest one that was repeated without a trapped carrier. Counting from the valence-band top, the first cell alone gave (+3/0) at 0.83 eV; (0/−1) at 1.32 eV; (−1/−2) at 1.82 eV; (−2/−3) at 2.65 eV. Not all of that is settled.", "At a charge of −3, it has 4 N at 2.05 to 2.08 Å, where Si had 4 N at 1.73 Å. At a charge of −2, with one unpaired electron and 72% of the atoms' spin on one N, it has 4 N at 2.21 to 2.38 Å, where Si had 4 N at 1.73 Å (of which 1 N is now 3.94 Å away), and lies 2.0 Å off the site. At a charge of −1, with two unpaired electrons and 65% of the atoms' spin on two N, it has 4 N at 2.24 to 2.41 Å, where Si had 4 N at 1.73 Å (of which 1 N is now 4.04 Å away), and lies 2.1 Å off the site. At a charge of 0, with three unpaired electrons and 69% of the atoms' spin on three N, it has 6 N at 2.37 to 2.87 Å and 1 Si at 2.88 Å, where Si had 4 N at 1.73 Å and 1 Si at 3.05 Å (of which 1 N is now 4.06 Å away), and lies 2.2 Å off the site. At a charge of +3, it has 7 N at 2.32 to 2.82 Å and 1 Si at 2.79 Å, where Si had 4 N at 1.73 Å, and lies 2.6 Å off the site, and one N atom has moved 1.8 Å towards the defect's site, and two N have formed a bond of 1.40 Å.", "At a charge of +1 it or the atoms near it can rearrange, but the best such structure that was found misses being stable by 0.53 eV where it comes nearest: it has 10 N at 2.31 to 2.81 Å and 2 Si at 2.76 Å, where Si had 4 N at 1.73 Å, and lies 2.7 Å off the site, and one N atom has moved 1.9 Å towards the defect's site, and two N have formed a bond of 1.53 Å.", "At a charge of −2 the defect can capture an electron from the conduction-band bottom, which frees 3.16 eV. The atoms then rearrange, by 9.7 amu^½ Å in mass-weighted distance, and give 1.09 eV to phonons, so the emission peaks at 2.07 eV. Of that relaxation, 0.31 eV is the correction for the cell's size, mostly for the ions' polarisation beyond it. The motion and its forces are only those within the cell. An atom moves by 1.5 Å or more, even to the nearest copy of the final structure. Any error in HSE06's gap passes into these energies. So this capture's relaxation probably includes a step from one well to another, which one pair of parabolas doesn't describe, and no phonon energy, Huang–Rhys factor, barrier or width is given. The electron is taken from its band's edge, though by this method it first traps itself in this crystal, by perhaps 0.28 eV, which would lower the zero-phonon line by as much. In our tests of an earlier version of this method in GaN, emission peaks were 0.15 to 0.9 eV too low, or 4 to 26% of its gap.", "The closed shell at a charge of +1 came out unstable beside a stable open one, from whose structure it may not have been started. So a lower form or spin of it may have been missed, and its energy and levels aren't settled.", "These numbers aren't settled, and are only for information. The charges that came out stable are +3, 0, −1, −2 and −3. With the Fermi level at the valence-band top, the formation energy came out at 8.26 eV at a charge of +1. Counted from the valence-band top, the runs put the level (+3/0) at 0.74 eV.", "N₂ is taken as no richer than at 1000 K and 1 bar, and all else is at 0 K. With the Fermi level less than 1.03 eV below the conduction-band bottom its energy is below zero, so it would form until it had pushed the Fermi level back.", "The supercell's shape and volume were held, and the strain around this Na reaches its images, so the formation energies may be too high or too low.", "The size correction reaches 2.6 eV in the first supercell, so the energy at a charge of +3 and −3 is less sure. HSE06 often makes so wide a gap too narrow, by a few tenths of an eV or, in the widest, by over 2 eV, so levels may lie further from one edge or both than is given, and one just inside the true gap may be missed. The edges' error also passes into the formation energies of charged states, and of those with a shallow or localised carrier.", "The chemical potentials rest on energies at 0 K in r²SCAN, by our DFT code, of the elements, the host and any competing phases, each relaxed within its symmetry and searched for lower magnetic states in small cells. Those phases were picked from lists of known and predicted crystals by earlier calculations and learned potentials' estimates, so one may have been missed. Unmeasured cells that seem to be only the host with a little of the guest weren't counted.", "At a charge of −2, −1, 0 and +3 it has moved so far that it is really an interstitial beside a vacancy."], "on HSE06": ["Our DFT code then relaxed the perfect cell and eight of the defect's structures in HSE06, on the same lattice. The perfect cell's atoms hardly moved. The valence-band top and the gap of 5.77 eV are HSE06's by our DFT code for the crystal's own cell, whose atoms were relaxed likewise, but on a k-mesh and with its symmetry kept. That hardly changed the gap.", "The study in r²SCAN has these doubts. The closed shell at a charge of +1 came out unstable beside a stable open one, from whose structure it may not have been started. So a lower form or spin of it may have been missed, and its energy and levels aren't settled. The hybrid started only from its structures, so a level beside a charge of +1 isn't settled here either.", "At each structure's end our DFT code searched for a lower electronic state, with the net spin free. The atoms were held in that search, so it can miss a state that is lower only once they have moved. For the states that count it found none more than 0.03 eV lower.", "With r²SCAN, VASP also relaxed the states that are stable or nearly so in a larger supercell, of 168 atoms whose images lie 13.2 Å apart, and corrected them likewise. That changed their energies by +0.27 eV at +3, +0.04 eV at +2, +0.01 eV at +1, +0.01 eV at 0, −0.03 eV at −1, +0.01 eV at −2 and −0.03 eV at −3. HSE06 wasn't run in that cell, and its energies at those charges are given the same changes. Any other charge takes the change of the nearest one that was repeated without a trapped carrier. Where its own hole is spread and not trapped, that state takes the change of the one without it.", "As the Fermi level rises through the gap, the defect's charge seems to go from +3 to 0, then −1, then −2, then −3. (+3/0) isn't settled, and came out 0.91 eV above the valence-band top and 4.86 eV below the conduction-band bottom. It takes more than one electron at once (negative U), and there the charge +2 lies 0.39 eV higher and +1 lies 0.14 eV higher. (0/−1) lies 0.99 eV above the valence-band top and 4.77 eV below the conduction-band bottom. (−1/−2) lies 1.71 eV above the valence-band top and 4.06 eV below the conduction-band bottom. (−2/−3) lies 2.31 eV above the valence-band top and 3.46 eV below the conduction-band bottom.", "Counting from the valence-band top, the study from r²SCAN's energies, in the same gap, has (+3/0) at 0.74 eV; (0/−1) at 1.28 eV; (−1/−2) at 1.86 eV; (−2/−3) at 2.61 eV. Not all of that study's levels are settled.", "At a charge of −3, it has 4 N at 2.05 to 2.08 Å, where Si had 4 N at 1.73 Å. At a charge of −2, with one unpaired electron and 68% of the atoms' spin on one N, it has 4 N at 2.20 to 2.37 Å, where Si had 4 N at 1.73 Å (of which 1 N is now 3.95 Å away), and lies 2.0 Å off the site. At a charge of −1, with two unpaired electrons and 69% of the atoms' spin on two N, it has 4 N at 2.22 to 2.43 Å, where Si had 4 N at 1.73 Å (of which 1 N is now 3.98 Å away), and lies 2.1 Å off the site. At a charge of 0, with three unpaired electrons and 68% of the atoms' spin on three N, it has 6 N at 2.38 to 2.86 Å and 1 Si at 2.88 Å, where Si had 4 N at 1.73 Å and 1 Si at 3.05 Å (of which 1 N is now 4.05 Å away), and lies 2.3 Å off the site. At a charge of +3, it has 6 N at 2.30 to 2.64 Å and 1 Si at 2.80 Å, where Si had 4 N at 1.73 Å, and lies 2.6 Å off the site, and one N atom has moved 1.8 Å towards the defect's site, and two N have formed a bond of 1.34 Å.", "At a charge of +1 it can rearrange, but the best such structure that was found misses being stable by 0.14 eV where it comes nearest: it has 8 N at 2.30 to 2.78 Å and 2 Si at 2.75 to 2.78 Å, where Si had 4 N at 1.73 Å, and lies 2.7 Å off the site, and one N atom has moved 1.9 Å towards the defect's site, and two N have formed a bond of 1.52 Å.", "The defect's own relaxation in HSE06 gained 0.11 eV at +3, 0.05 eV at +2, 0.02 eV at +1, 0.03 eV at 0, 0.16 eV at −1, 0.02 eV at −2 and 0.00 eV at −3.", "At a charge of −2 the defect can capture an electron from the conduction-band bottom, which frees 3.46 eV. The atoms then rearrange, by 9.7 amu^½ Å in mass-weighted distance, and give 1.22 eV to phonons, so the emission peaks at 2.25 eV. Of that relaxation, 0.33 eV is the correction for the cell's size, mostly for the ions' polarisation beyond it. The motion and its forces are only those within the cell. An atom moves by 1.5 Å or more, even to the nearest copy of the final structure. Any error in HSE06's gap passes into these energies. So this capture's relaxation probably includes a step from one well to another, which one pair of parabolas doesn't describe, and no phonon energy, Huang–Rhys factor, barrier or width is given. This hybrid's light, as it's calculated here, wasn't checked against measurement.", "HSE06 often makes so wide a gap too narrow, by a few tenths of an eV or, in the widest, by over 2 eV, so levels may lie further from one edge or both than is given, and one just inside the true gap may be missed.", "The search can miss holes that are trapped on separate anions, and the hybrid was given a further start for them only where its notes say so, on one choice of atoms. So a state with several holes may lie lower than any here, by some tenths of an eV or more, which would move or add levels on the valence band's side.", "At a charge of −2, −1, 0 and +3 it has moved so far that it is really an interstitial beside a vacancy."], "on DD-RSH-CAM": ["Our DFT code then relaxed the perfect cell and eight of the defect's structures in DD-RSH-CAM, on the same lattice. The perfect cell's atoms moved by up to 0.01 Å, which gained 0.00 eV, and the defect's structures were given the same moves beforehand. The valence-band top and the gap of 6.87 eV are DD-RSH-CAM's by our DFT code for the crystal's own cell, whose atoms were relaxed likewise, but on a k-mesh and with its symmetry kept. That hardly changed the gap. DD-RSH-CAM's share of exact exchange falls from 100% at short range to 25% at long range, which is the inverse of the crystal's electronic permittivity, and is half way between at 0.3 Å.", "The study in r²SCAN has these doubts. The closed shell at a charge of +1 came out unstable beside a stable open one, from whose structure it may not have been started. So a lower form or spin of it may have been missed, and its energy and levels aren't settled. The hybrid started only from its structures, so a level beside a charge of +1 isn't settled here either.", "At each structure's end our DFT code searched for a lower electronic state, with the net spin free. The atoms were held in that search, so it can miss a state that is lower only once they have moved. For the states that count it found none more than 0.03 eV lower.", "With r²SCAN, VASP also relaxed the states that are stable or nearly so in a larger supercell, of 168 atoms whose images lie 13.2 Å apart, and corrected them likewise. That changed their energies by +0.27 eV at +3, +0.04 eV at +2, +0.01 eV at +1, +0.01 eV at 0, −0.03 eV at −1, +0.01 eV at −2 and −0.03 eV at −3. DD-RSH-CAM wasn't run in that cell, and its energies at those charges are given the same changes. Any other charge takes the change of the nearest one that was repeated without a trapped carrier. Where its own hole is spread and not trapped, that state takes the change of the one without it.", "As the Fermi level rises through the gap, the defect's charge seems to go from +3 to 0, then −1, then −2, then −3. (+3/0) isn't settled, and came out 1.42 eV above the valence-band top and 5.45 eV below the conduction-band bottom. It takes more than one electron at once (negative U), and there the charge +2 lies 0.81 eV higher and +1 lies 0.70 eV higher. (0/−1) lies 1.71 eV above the valence-band top and 5.16 eV below the conduction-band bottom. (−1/−2) lies 2.47 eV above the valence-band top and 4.40 eV below the conduction-band bottom. (−2/−3) lies 2.91 eV above the valence-band top and 3.96 eV below the conduction-band bottom.", "Counting from the valence-band top, the study from r²SCAN's energies, in HSE06's gap of 5.8 eV, has (+3/0) at 0.74 eV; (0/−1) at 1.28 eV; (−1/−2) at 1.86 eV; (−2/−3) at 2.61 eV. That puts (+3/0) 5.02 eV, (0/−1) 4.49 eV, (−1/−2) 3.91 eV and (−2/−3) 3.16 eV below HSE06's conduction-band bottom. Not all of that study's levels are settled.", "At a charge of −3, it has 4 N at 2.05 to 2.08 Å, where Si had 4 N at 1.73 Å. At a charge of −2, with one unpaired electron and 72% of the atoms' spin on one N, it has 4 N at 2.18 to 2.36 Å, where Si had 4 N at 1.73 Å (of which 1 N is now 3.96 Å away), and lies 1.9 Å off the site. At a charge of −1, with two unpaired electrons and 73% of the atoms' spin on two N, it has 4 N at 2.20 to 2.42 Å, where Si had 4 N at 1.73 Å (of which 1 N is now 3.97 Å away), and lies 2.1 Å off the site. At a charge of 0, with three unpaired electrons and 72% of the atoms' spin on three N, it has 6 N at 2.37 to 2.87 Å and 1 Si at 2.86 Å, where Si had 4 N at 1.73 Å and 1 Si at 3.05 Å (of which 1 N is now 4.06 Å away), and lies 2.2 Å off the site. At a charge of +3, it has 6 N at 2.30 to 2.64 Å and 1 Si at 2.80 Å, where Si had 4 N at 1.73 Å, and lies 2.6 Å off the site, and one N atom has moved 1.9 Å towards the defect's site, and two N have formed a bond of 1.32 Å.", "At a charge of +1 it can rearrange, but the best such structure that was found misses being stable by 0.70 eV where it comes nearest: it has 8 N at 2.29 to 2.77 Å and 2 Si at 2.74 to 2.78 Å, where Si had 4 N at 1.73 Å, and lies 2.7 Å off the site, and one N atom has moved 2.0 Å towards the defect's site, and two N have formed a bond of 1.51 Å.", "The defect's own relaxation in DD-RSH-CAM gained 0.20 eV at +3, 0.07 eV at +2, 0.04 eV at +1, 0.08 eV at 0, 0.25 eV at −1, 0.06 eV at −2 and 0.01 eV at −3.", "At a charge of −2 the defect can capture an electron from the conduction-band bottom, which frees 3.96 eV. The atoms then rearrange, by 9.4 amu^½ Å in mass-weighted distance, and give 1.51 eV to phonons, so the emission peaks at 2.45 eV. Of that relaxation, 0.32 eV is the correction for the cell's size, mostly for the ions' polarisation beyond it. The motion and its forces are only those within the cell. An atom moves by 1.5 Å or more, even to the nearest copy of the final structure. Any error in DD-RSH-CAM's gap passes into these energies. One pair of parabolas doesn't describe so long a move, so the phonons' energy, the Huang–Rhys factor and the barrier can't be trusted. This hybrid's light, as it's calculated here, wasn't checked against measurement.", "The search can miss holes that are trapped on separate anions, and the hybrid was given a further start for them only where its notes say so, on one choice of atoms. So a state with several holes may lie lower than any here, by some tenths of an eV or more, which would move or add levels on the valence band's side.", "At a charge of −1, 0 and +3 it has moved so far that it is really an interstitial beside a vacancy."]}, "run_times": ["HSE06 single point, with a search for lower states, in our DFT code (84 atoms): 217 s on 8 vCPUs (AMD EPYC).", "HSE06 relaxation, with a search for lower states, in our DFT code (84 atoms): 79 s on 8 vCPUs (AMD EPYC).", "HSE06 band edges of the host in our DFT code (14 atoms): 9 s on 16 vCPUs (AMD EPYC).", "HSE06 relaxation of the host's own cell in our DFT code (14 atoms): 15 s on 8 vCPUs (AMD EPYC).", "HSE06 band edges of the host in our DFT code (14 atoms): 36 s on 8 vCPUs (Intel Xeon).", "HSE06 relaxation, with a search for lower states, in our DFT code, 8 runs (84 atoms): 12 to 25 s each on one H200.", "DD-RSH-CAM single point, with a search for lower states, in our DFT code (84 atoms): 264 s on 8 vCPUs (AMD EPYC).", "DD-RSH-CAM relaxation, with a search for lower states, in our DFT code (84 atoms): 142 s on 8 vCPUs (AMD EPYC).", "DD-RSH-CAM band edges of the host in our DFT code (14 atoms): 12 s on 16 vCPUs (AMD EPYC).", "DD-RSH-CAM relaxation of the host's own cell in our DFT code (14 atoms): 55 s on 8 vCPUs (Intel Xeon).", "DD-RSH-CAM band edges of the host in our DFT code (14 atoms): 49 s on 8 vCPUs (Intel Xeon).", "DD-RSH-CAM relaxation, with a search for lower states, in our DFT code, 8 runs (84 atoms): 26 to 53 s each on one H200.", "HSE06 single point, with a search for lower states, in our DFT code (84 atoms): 12 s on one H200.", "DD-RSH-CAM single point, with a search for lower states, in our DFT code (84 atoms): 16 s on one H200.", "HSE06 single point of a reference in our DFT code, 2 runs (1 to 2 atoms): 13 to 16 s each on 8 vCPUs (AMD EPYC).", "r²SCAN single point, with a search for lower states, in our DFT code, 6 runs (84 atoms): 31 to 102 s each on 8 vCPUs (AMD EPYC, Intel Xeon).", "r²SCAN single point of a reference in our DFT code, 2 runs (1 to 2 atoms): 2 to 3 s each on 8 vCPUs (AMD EPYC).", "G₀W₀ of the host in our DFT code (14 atoms): 8 s on 16 vCPUs (AMD EPYC).", "G₀W₀ of a doped supercell in our DFT code (84 atoms): 67 s on 16 vCPUs (Intel Xeon)."]}